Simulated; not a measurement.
{"formula": "BaFeB", "space_group": "P4/nmm", "property": "altermagnetism and spin splitting", "method": {"name": "r²SCAN+rVV10", "program": "dft", "known_error": "Its classing of a given order agreed with a second analysis for all 137 antiferromagnets in our tests, so it is as sure as the calculated order and structure."}, "notes": ["The remaining notes are on the crystal's structure and ground state.", "r²SCAN puts the magnetic metals Cr, Fe and Co too low in energy beside many of their compounds, so one that has been made can seem unstable, most of all where that element is among its competing phases.", "r²SCAN+rVV10 can give a metal moments that are too large, or that the real one lacks, and can choose the wrong order."], "structure": {"origin_choice": 2, "cell": {"a": 3.719, "c": 9.584}, "sites": [["Ba", "2c", 0.25, 0.25, 0.2844], ["Fe", "2a", 0.75, 0.25, 0], ["B", "2c", 0.25, 0.25, 0.9256]], "relaxed_in": "r²SCAN+rVV10", "starting_structure": "a guess, made by putting other elements into a known structure and scaling its cell"}, "values": {"is_altermagnet": false, "largest_spin_moment_within_a_sphere_μB": 1.19}, "ground_state": {"method": "r²SCAN+rVV10", "program": "dft", "energy_above_hull_meV_per_atom": 193, "magnetic_order": "antiferromagnetic"}, "notes_on_the_results": {"notes": ["In the calculated order, spins are parallel out to 9.48 Å, and opposed in all of the Fe–Fe pairs at 9.58 Å and in all at 9.94 Å. The real crystal's pattern can be another.", "It isn't an altermagnet, since a translation takes one spin's atoms to the other's, which makes the two spins' bands the same at every k-point. None of the orders that were searched is one."]}}